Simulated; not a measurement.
{"material": "amorphous SiO₂/largely crystalline HfO₂ with an oxide layer of 50% Lu and 50% Sc", "family": "dipole layers between amorphous silica and largely crystalline hafnia", "design": {"dopant": "Sc", "codopant": "Lu", "share": 50}, "added_cations_1e14_per_cm2": {"Lu": 3.63, "Sc": 3.63}, "method": "Learned potentials made this structure. NEP89 quenched the two films, and PET-MAD relaxed them, and then, with every mass set to 25 u, melted the middle of the stack at 5000 K, held it at 3200 K for 4.5 ps, cooled it to 1400 K in 9 ps and then to 100 K, and relaxed it. r²SCAN at 500 eV (PAW, Γ point, dipole correction) then relaxed it for up to 12 steps, towards 0.12 eV/Å. Atoms tagged 0 stayed where the potentials put them, and those tagged 2 moved as one body. The undoped stacks' and crystalline oxides' values were calculated beforehand in the DFT code, with the same PAW files. A threshold shift is the vacuum step of a blank, which is the same stack with a layer of HfO₂, less this stack's.", "check_against_measurements": "This method missed its check: for six elements, differences between mean shifts were 0.32 V off, where 0.25 was allowed and predicting no change gives 0.44. That supports a large change's direction, and not its size. The other quantities are unchecked. No measured shift was compared for Lu. Measured with Sc alone, in other stacks: −0.05 V for a whole film of its oxide, with fixed charge taken out (Adachi et al., ECS Transactions 11(4), 157, 2007).", "limits": "There is no silicon channel, gate metal or fixed charge, and the layer was put at the interface by hand. The potentials have no explicit long-range electrostatics. PET-MAD's energies favour large dipoles more than r²SCAN's do, so it probably exaggerates differences between layers. The slab's free faces can set its gap. The melt's height is fixed by an assumed volume for each oxide, which the added thickness mostly repeats.", "note": "This is one small glass. Its step scatters from glass to glass by 0.6 to 1.2 V, depending on the layer, so only the mean of many is a prediction. A state's shares are as the DFT code divides it among the atoms, and another division would give other shares.", "zero_of_the_shifts": "The blank only adds HfO₂ to HfO₂, which should shift nothing, yet its vacuum step lies 0.26 ± 0.05 V from that of the stack with no layer, for an unknown cause. So the zero of these shifts is unsure by about that much, and those from the blank were mostly more negative than the measured ones. This layer's mean shift is negative from the blank and positive from the stack with no layer, so the calculation doesn't show which way it moves a threshold.", "threshold_shift_of_all_cells_V": {"mean": -0.151, "standard_error": 0.079, "cells": 128, "mean_from_the_stack_with_no_layer": 0.113}, "r2SCAN": {"vacuum_step_hafnia_less_silica_eV": -1.026, "slab_gap_eV": 3.96, "highest_filled_state_shares": {"O": 0.9, "Si": 0.0, "Hf": 0.02, "Lu": 0.05, "Sc": 0.02}, "lowest_empty_state_shares": {"O": 0.28, "Si": 0.02, "Hf": 0.08, "Lu": 0.01, "Sc": 0.62}, "threshold_shift_V": -0.582, "largest_force_left_eV_per_angstrom": 0.091, "dopants": {"Lu": {"effective_coordination_number": 4.75, "oxygen_bond_angstrom": 2.161, "share_of_its_oxygens_on_Si": 0.74, "share_of_its_oxygens_on_Hf": 0.47}, "Sc": {"effective_coordination_number": 5.28, "oxygen_bond_angstrom": 2.102, "share_of_its_oxygens_on_Si": 0.37, "share_of_its_oxygens_on_Hf": 0.79}}, "Si_O_Si_bridges": 39, "oxygens_on_one_Si": 18, "O_O_bonds": 0}, "structure_from_the_learned_potentials": {"cell_angstrom": [10.5, 10.5, 29.0], "elements": "O O O Si O Si O Si O O O Si Si O Si O Si O O Si O O O Si Si O O O Si Si O Si O Si O Si O Si O Si O O Si O Si O O O O Si O O O O O O O O O O Si O Si O Si O O O O O Si O Hf Hf O Hf O O O O O O Hf O Hf Hf O Hf O Hf O O O O O Hf Hf Hf O O Hf O Hf O O O O Hf Hf O O O Hf O O O Hf O O Hf O O O Hf O O O O O O Hf O Hf O O O Hf O O Hf O O Hf O O Lu Sc O Sc O Lu O Sc Sc O O O O Lu O Lu O O O", "tags": "11101001101000111110100100000011100101010110010010110101001111001000111022211212212212111122111211121212112121212212112221222121211121221212122111111111111111111111", "positions_angstrom": [[2.274, 5.586, 9.865], [2.328, 8.523, 17.613], [4.523, 0.398, 9.957], [3.048, 6.274, 8.615], [5.588, 5.795, 10.05], [3.704, 4.766, 6.149], [3.866, 1.414, 7.66], [1.863, 1.668, 10.925], [1.562, 9.355, 12.955], [5.513, 8.206, 5.535], [1.705, 0.715, 17.677], [8.765, 9.824, 6.467], [5.03, 0.634, 8.476], [2.208, 0.648, 5.711], [4.727, 10.035, 16.352], [7.154, 5.019, 13.02], [5.626, 7.146, 9.207], [8.916, 0.391, 12.486], [8.51, 1.535, 10.023], [8.962, 6.721, 6.658], [0.047, 8.199, 15.882], [8.94, 5.704, 7.938], [10.147, 10.12, 5.623], [2.134, 8.448, 11.769], [7.987, 1.631, 8.454], [7.657, 6.452, 5.688], [0.04, 3.918, 9.095], [5.44, 9.821, 7.585], [5.764, 9.775, 5.978], [8.961, 4.293, 8.735], [1.871, 0.75, 9.637], [5.346, 8.589, 11.728], [2.189, 3.192, 10.578], [3.611, 1.467, 6.059], [2.461, 5.691, 5.546], [8.093, 4.268, 14.108], [8.666, 0.412, 7.657], [0.448, 6.008, 12.595], [1.766, 6.825, 7.793], [1.033, 9.887, 9.34], [6.324, 6.992, 7.732], [8.042, 4.337, 10.041], [4.733, 0.889, 11.458], [6.371, 1.542, 8.527], [6.106, 6.777, 6.126], [0.937, 0.602, 15.327], [8.414, 3.063, 7.805], [5.112, 5.533, 5.723], [1.726, 8.714, 10.217], [1.471, 6.856, 6.184], [6.027, 8.375, 10.238], [10.082, 10.05, 10.046], [4.819, 0.511, 5.383], [7.909, 8.328, 15.102], [8.879, 8.308, 7.063], [5.35, 2.331, 11.832], [3.632, 4.993, 7.77], [3.628, 3.132, 5.737], [3.751, 8.284, 11.785], [0.39, 1.562, 11.611], [9.478, 0.7, 11.037], [6.0, 7.655, 12.811], [1.202, 9.896, 6.129], [1.726, 8.403, 5.65], [7.685, 9.684, 15.945], [1.096, 9.805, 7.734], [4.09, 7.516, 8.813], [7.354, 10.024, 5.65], [7.785, 9.008, 17.423], [3.128, 1.244, 11.962], [1.175, 4.431, 10.168], [10.402, 6.494, 5.917], [4.046, 9.355, 23.183], [9.303, 9.35, 23.195], [5.193, 0.602, 23.617], [1.373, 9.398, 19.064], [1.313, 4.204, 19.955], [0.267, 2.35, 21.799], [2.051, 2.778, 14.322], [5.518, 5.854, 21.798], [5.189, 4.105, 23.612], [6.901, 7.737, 19.969], [4.042, 5.851, 23.183], [8.049, 2.35, 21.612], [9.067, 7.183, 16.593], [1.384, 0.602, 22.081], [3.739, 3.296, 19.214], [10.253, 1.082, 17.063], [7.499, 5.796, 17.247], [7.246, 5.883, 19.192], [0.27, 9.352, 21.8], [8.044, 5.854, 21.612], [1.71, 0.61, 20.066], [6.718, 4.067, 19.994], [10.114, 2.156, 18.785], [1.379, 7.601, 22.077], [8.234, 2.585, 19.533], [3.616, 5.158, 19.644], [9.033, 4.563, 19.089], [2.753, 0.607, 23.556], [2.731, 1.58, 15.986], [10.446, 7.596, 23.61], [0.288, 5.843, 19.079], [5.188, 7.602, 23.614], [7.489, 2.59, 17.678], [7.492, 0.594, 19.754], [8.007, 0.602, 23.574], [3.56, 7.057, 17.024], [4.043, 2.351, 23.185], [4.941, 8.594, 16.975], [2.792, 5.848, 21.594], [4.546, 0.959, 17.179], [1.38, 4.1, 22.078], [2.798, 9.363, 21.595], [3.097, 7.769, 15.134], [5.524, 9.355, 21.804], [1.959, 2.401, 19.139], [2.323, 5.92, 18.36], [2.749, 4.103, 23.551], [9.301, 2.348, 23.195], [0.264, 5.849, 21.795], [9.176, 7.196, 18.746], [8.004, 7.602, 23.569], [6.634, 4.102, 22.094], [10.446, 4.099, 23.613], [2.045, 3.097, 17.158], [2.796, 2.35, 21.594], [4.552, 2.438, 15.033], [2.75, 7.604, 23.546], [7.286, 3.426, 15.249], [8.204, 9.243, 19.425], [10.004, 9.892, 18.573], [9.298, 5.848, 23.194], [1.06, 7.588, 19.962], [8.003, 4.101, 23.568], [8.053, 9.36, 21.613], [3.806, 2.932, 13.306], [10.45, 0.599, 23.615], [10.426, 5.538, 17.053], [6.638, 0.603, 22.098], [3.489, 10.258, 15.306], [5.523, 2.352, 21.805], [6.633, 7.603, 22.095], [3.142, 5.362, 15.788], [1.786, 6.897, 12.171], [6.354, 4.316, 11.196], [1.633, 9.107, 15.014], [6.244, 10.456, 15.68], [1.326, 4.458, 15.802], [8.746, 0.395, 15.776], [3.194, 6.221, 13.791], [4.982, 6.101, 18.591], [8.665, 4.132, 16.852], [6.166, 2.067, 16.252], [5.457, 10.174, 12.193], [9.182, 3.376, 13.389], [9.684, 6.943, 12.538], [0.381, 4.823, 11.505], [7.86, 7.051, 13.428], [4.276, 4.688, 12.805], [10.114, 1.611, 13.838], [10.064, 2.842, 16.012], [8.702, 5.575, 14.98], [1.086, 5.462, 13.999]]}, "structure_after_r2SCAN": {"cell_angstrom": [10.5, 10.5, 29.0], "elements": "O O O Si O Si O Si O O O Si Si O Si O Si O O Si O O O Si Si O O O Si Si O Si O Si O Si O Si O Si O O Si O Si O O O O Si O O O O O O O O O O Si O Si O Si O O O O O Si O Hf Hf O Hf O O O O O O Hf O Hf Hf O Hf O Hf O O O O O Hf Hf Hf O O Hf O Hf O O O O Hf Hf O O O Hf O O O Hf O O Hf O O O Hf O O O O O O Hf O Hf O O O Hf O O Hf O O Hf O O Lu Sc O Sc O Lu O Sc Sc O O O O Lu O Lu O O O", "tags": "11101001101000111110100100000011100101010110010010110101001111001000111022211212212212111122111211121212112121212212112221222121211121221212122111111111111111111111", "positions_angstrom": [[2.284, 5.55, 9.847], [2.582, 8.585, 17.505], [4.526, 0.352, 9.948], [3.048, 6.274, 8.615], [5.573, 5.785, 10.025], [3.704, 4.766, 6.149], [3.866, 1.414, 7.66], [1.86, 1.643, 10.961], [1.617, 9.375, 12.86], [5.513, 8.206, 5.535], [1.891, 0.739, 17.57], [8.765, 9.824, 6.467], [5.03, 0.634, 8.476], [2.208, 0.648, 5.711], [4.913, 10.044, 16.2], [7.25, 5.028, 12.934], [5.628, 7.14, 9.2], [8.87, 0.329, 12.449], [8.524, 1.538, 10.014], [8.962, 6.721, 6.658], [0.216, 8.266, 15.831], [8.94, 5.704, 7.938], [10.147, 10.12, 5.623], [2.174, 8.453, 11.689], [7.987, 1.631, 8.454], [7.657, 6.452, 5.688], [0.04, 3.918, 9.095], [5.44, 9.821, 7.585], [5.764, 9.775, 5.978], [8.961, 4.293, 8.735], [1.87, 0.746, 9.654], [5.384, 8.574, 11.71], [2.157, 3.177, 10.631], [3.611, 1.467, 6.059], [2.461, 5.691, 5.546], [8.213, 4.284, 14.006], [8.666, 0.412, 7.657], [0.549, 6.051, 12.567], [1.766, 6.825, 7.793], [1.031, 9.89, 9.331], [6.324, 6.992, 7.732], [8.053, 4.356, 10.037], [4.751, 0.844, 11.446], [6.371, 1.542, 8.527], [6.106, 6.777, 6.126], [1.115, 0.633, 15.229], [8.414, 3.063, 7.805], [5.112, 5.533, 5.723], [1.735, 8.69, 10.148], [1.471, 6.856, 6.184], [6.091, 8.346, 10.237], [10.078, 10.032, 10.032], [4.819, 0.511, 5.383], [8.066, 8.348, 14.964], [8.879, 8.308, 7.063], [5.394, 2.282, 11.769], [3.632, 4.993, 7.77], [3.628, 3.132, 5.737], [3.791, 8.319, 11.686], [0.384, 1.503, 11.631], [9.47, 0.675, 11.025], [5.955, 7.597, 12.818], [1.202, 9.896, 6.129], [1.726, 8.403, 5.65], [7.858, 9.715, 15.793], [1.096, 9.805, 7.734], [4.09, 7.516, 8.813], [7.354, 10.024, 5.65], [7.983, 9.077, 17.281], [3.16, 1.23, 11.962], [1.168, 4.423, 10.172], [10.402, 6.494, 5.917], [4.213, 9.375, 23.044], [9.47, 9.37, 23.056], [5.36, 0.622, 23.478], [1.599, 9.418, 18.957], [1.504, 4.246, 19.813], [0.434, 2.37, 21.659], [2.22, 2.858, 14.297], [5.686, 5.874, 21.659], [5.356, 4.125, 23.473], [7.08, 7.763, 19.826], [4.209, 5.872, 23.043], [8.216, 2.371, 21.473], [9.233, 7.204, 16.457], [1.551, 0.622, 21.941], [3.933, 3.349, 19.109], [10.441, 1.063, 16.99], [7.689, 5.809, 17.128], [7.434, 5.904, 19.063], [0.437, 9.372, 21.661], [8.211, 5.874, 21.472], [1.885, 0.639, 19.941], [6.919, 4.08, 19.854], [10.317, 2.178, 18.679], [1.546, 7.621, 21.937], [8.429, 2.605, 19.408], [3.773, 5.207, 19.501], [9.23, 4.58, 18.958], [2.92, 0.627, 23.416], [2.9, 1.592, 15.883], [10.613, 7.617, 23.471], [0.464, 5.865, 18.917], [5.356, 7.623, 23.474], [7.71, 2.562, 17.553], [7.682, 0.611, 19.62], [8.174, 0.623, 23.434], [3.756, 7.084, 16.878], [4.21, 2.372, 23.046], [5.166, 8.589, 16.776], [2.959, 5.869, 21.454], [4.734, 0.943, 17.072], [1.547, 4.12, 21.938], [2.965, 9.383, 21.456], [3.219, 7.804, 15.014], [5.691, 9.375, 21.664], [2.151, 2.429, 19.029], [2.496, 5.951, 18.183], [2.916, 4.124, 23.412], [9.468, 2.368, 23.056], [0.431, 5.869, 21.656], [9.355, 7.223, 18.604], [8.171, 7.623, 23.429], [6.801, 4.123, 21.955], [10.613, 4.119, 23.473], [2.256, 3.118, 17.061], [2.963, 2.37, 21.455], [4.732, 2.438, 14.921], [2.917, 7.624, 23.406], [7.43, 3.462, 15.176], [8.386, 9.265, 19.288], [10.21, 9.903, 18.473], [9.465, 5.868, 23.055], [1.248, 7.602, 19.822], [8.17, 4.122, 23.429], [8.22, 9.38, 21.473], [3.918, 2.955, 13.243], [10.617, 0.62, 23.476], [10.593, 5.549, 16.902], [6.805, 0.624, 21.958], [3.669, 10.285, 15.169], [5.69, 2.373, 21.665], [6.8, 7.624, 21.956], [3.385, 5.388, 15.624], [1.889, 6.897, 12.082], [6.338, 4.29, 11.167], [1.78, 9.146, 14.913], [6.426, 10.498, 15.529], [1.562, 4.475, 15.691], [8.942, 0.406, 15.596], [3.404, 6.292, 13.633], [5.156, 6.131, 18.462], [8.864, 4.134, 16.73], [6.315, 2.094, 16.175], [5.511, 10.152, 12.185], [9.252, 3.336, 13.29], [9.821, 7.042, 12.514], [0.375, 4.866, 11.489], [7.934, 7.068, 13.297], [4.424, 4.683, 12.676], [10.059, 1.526, 13.857], [10.225, 2.822, 15.924], [8.843, 5.601, 14.832], [1.238, 5.512, 13.938]]}, "run_times": ["melt and quench of 2 cells with the learned potential PET-MAD, 64 runs (164 atoms): 2,068 to 5,318 s each on 4 vCPUs (AMD EPYC, Intel Xeon).", "r²SCAN relaxation, 128 runs (164 atoms): 130 to 958 s each on 16 vCPUs (AMD EPYC, Intel Xeon).", "HSE06 single point, 4 runs (164 atoms): 495 to 709 s each on 16 vCPUs (AMD EPYC)."]}